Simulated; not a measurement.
{"formula": "K2Os3WO12", "space_group": "Cm", "property": "altermagnetism and spin splitting", "method": {"name": "r²SCAN", "program": "dft", "known_error": "Its classing of a given order agreed with a second analysis for all 137 antiferromagnets in our tests, so it is as sure as the calculated order and structure."}, "notes": ["The values leave out spin–orbit coupling.", "The remaining notes are on the crystal's structure and ground state.", "The ground state's band edges weren't searched for again with spin–orbit coupling, so its gap with that may be too wide. The ground state's two gaps alone don't show whether spin–orbit coupling has inverted the bands.", "With spin–orbit coupling a gap in r²SCAN is usually too narrow, unless the bands are inverted, so it needn't be nearer the real one than the gap without.", "The magnetic orders were compared without spin–orbit coupling, which is strong on Os, and can change which is lowest.", "r²SCAN can choose the wrong magnetic order, or give one to a crystal that really has none."], "caution": "The crystal's structure or ground state is in some doubt; see the notes after the results.", "values": {"is_altermagnet": false, "largest_spin_moment_within_a_sphere_μB": 0.94}, "structure": {"cell": {"a": 12.389, "b": 7.156, "c": 7.3, "beta": 125.31}, "sites": [["K", "2a", 0, 0, 0], ["K", "2a", 0.2509, 0, 0.7564], ["Os", "2a", 0.5928, 0, 0.4112], ["Os", "4b", 0.3473, 0.2503, 0.4282], ["W", "2a", 0.6015, 0, 0.9182], ["O", "2a", 0.274, 0, 0.3629], ["O", "2a", 0.5289, 0, 0.1076], ["O", "2a", 0.6621, 0, 0.7428], ["O", "2a", 0.9154, 0, 0.503], ["O", "4b", 0.2204, 0.3138, 0.1173], ["O", "4b", 0.2217, 0.3093, 0.4948], ["O", "4b", 0.4696, 0.1872, 0.7468], ["O", "4b", 0.4712, 0.1843, 0.3716]], "relaxed_in": "r²SCAN", "starting_structure": "a calculated one from the Alexandria database"}, "ground_state": {"method": "r²SCAN", "program": "dft", "energy_above_hull_meV_per_atom": 27, "magnetic_order": "antiferromagnetic"}, "notes_on_the_results": {"notes": ["In the calculated order, spins are parallel out to 3.56 Å, and opposed in all of the Os1–Os2 pairs at 3.59 Å. An element's sites are numbered as they come in the structure. The real crystal's pattern can be another.", "It isn't an altermagnet, since a translation takes one spin's atoms to the other's, which makes the two spins' bands the same at every k-point. None of the orders that were searched is one.", "The remaining notes are on the crystal's structure and ground state.", "The crystal's relaxation began in space group R-3m with 18 atoms in the primitive cell, and didn't keep that symmetry.", "Against the structure on which the magnetic orders were first compared, the lowest one's relaxation strains the crystal by up to 1.1% and shifts atoms by up to 0.58 Å.", "Without a U, the gap in r²SCAN of a compound with moments on an open d shell can be several times too narrow."]}}